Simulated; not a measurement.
{"formula": "Fe2MoO4", "space_group": "C2/m", "property": "band gap and magnetic moments under pressure", "method": {"name": "r²SCAN+U (U = 2.5 eV on Fe and 2.7 eV on Mo), from cells of slightly less and more volume with the shape and atoms relaxed, at 0 K", "program": "dft", "known_error": "In our tests of r²SCAN on nine mostly stiff crystals without moments, the gap's dE/d ln V was on average 1.0 eV from the measured one and its dE/dP 7 meV per GPa, though a soft crystal's error per GPa can be many times that, and those tests say nothing of a magnet's slopes."}, "notes": ["The remaining notes are on the crystal's structure and ground state.", "The gap in r²SCAN+U may be too narrow, but a U on Mo or W can also open a gap in a crystal that is really a metal.", "r²SCAN+U can choose the wrong magnetic order, or give one to a crystal that really has none.", "With a U, an order of the d orbitals can distort a crystal far more than it really does."], "caution": "Some of these results are doubtful; see the notes after them.", "values": {"gap_slope_with_pressure_meV_per_GPa": -1.8, "gap_slope_with_log_volume_eV": 0.32, "least_direct_gap_slope_with_log_volume_eV": 0.06, "log_moment_slope_with_log_volume": 0.22, "hydrostatic_bulk_modulus_GPa": 183}, "structure": {"cell": {"a": 10.593, "b": 6.087, "c": 6.045, "beta": 124.78}, "sites": [["Fe", "4e", 0.25, 0.25, 0], ["Fe", "4i", 0.3687, 0, 0.6228], ["Mo", "2a", 0, 0, 0], ["Mo", "2c", 0, 0, 0.5], ["O", "4i", 0.2423, 0, 0.246], ["O", "4i", 0.2463, 0, 0.7636], ["O", "8j", 0.0004, 0.2471, 0.7531]], "relaxed_in": "r²SCAN+U (U = 2.5 eV on Fe and 2.7 eV on Mo)", "starting_structure": "a calculated one from the Materials Project"}, "ground_state": {"method": "r²SCAN+U", "program": "dft", "energy_above_hull_meV_per_atom": 0, "band_gap_eV": 1.39, "magnetic_order": "ferrimagnetic", "kind_of_order_is_decided_in_this_method": false}, "notes_on_the_results": {"notes": ["With 2% less and more volume (steps of 0.02 in ln V), and the shape and atoms relaxed, in the same magnetic order, the pressure changes by +3.80 and −3.50 GPa, which is a bulk modulus of 183 GPa. Each 1% of volume changes a by 0.36%, b by 0.30% and c by 0.38%, and the angles too.", "The r²SCAN+U gap changes by −6 meV when squeezed and by +6 meV when stretched, so dE/d ln V is 0.32 eV and dE/dP is −1.8 meV per GPa.", "The least direct gap changes by −4 meV when squeezed and by −1 meV when stretched, so its dE/d ln V is 0.06 eV and its dE/dP is −0.3 meV per GPa. The two sides differ, so that slope is rough.", "The integral of the spin density's size, which is 1.55 μB per atom, changes by −0.46% when squeezed and by +0.44% when stretched, so d ln m/d ln V is 0.22. The net moment doesn't change.", "A slope of under 1 eV in the volume is within the method's error, so even its sign is unsure.", "The remaining notes are on the crystal's structure and ground state.", "The crystal's relaxation began in space group Imma with 14 atoms in the primitive cell, and didn't keep that symmetry.", "The magnetic order is undecided, since the runs disagree on how the lowest states rank.", "A U works against bonds between atoms of Mo or W, and favours moments in their place. In this crystal, atoms of Mo or W have moments, and their polyhedra share edges or faces. Not all such neighbours really bond. But if these do, their moments, their couplings and the gap may be false, and a form with shorter bonds may be more stable. An oxide may also seem much more stable than it is: of 36 with such moments, the U lowered the energy above the hull in 28, and by over 100 meV per atom in 11."]}, "run_times": {"this_property": ["r²SCAN+U relaxation in a fixed cell, 7 runs (14 atoms, 6×6×6 k-mesh, spin-polarised): from 19 s (1 step) to 60 s (5 steps) on 16 vCPUs (AMD EPYC), summing to 4.7 min.", "r²SCAN+U single point with band energies, 3 runs (14 atoms, 6×6×6 k-mesh, spin-polarised): from 18 s (bands at 75 k-points) to 21 s (bands at 67 k-points) on 16 vCPUs (AMD EPYC), summing to 59 s.", "Together these used 91 vCPU-minutes."]}}